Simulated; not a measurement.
{"formula": "MgZr", "space_group": "P-3m1", "property": "electric field gradients and quadrupole couplings", "method": {"name": "r²SCAN", "program": "dft", "known_error": "In our tests on 74 crystals, 83 quadrupole couplings of various elements lay typically 10% from the measured ones, and within 25% four times in five, though small ones can be far off."}, "notes": ["The gradients are for atoms at rest. Vzz is the tensor's principal value of largest size. A coupling is the size of eQVzz/h, for the isotope's tabulated quadrupole moment Q (Stone, IAEA, INDC(NDS)-0833, 2021)."], "caution": "Some of these results are doubtful; see the notes after them.", "values": {"sites": {"Mg": {"Vzz_1e21_V_per_m2": -1.18, "asymmetry": 0.0, "Vzz_axis": "along c", "isotope": "25Mg", "quadrupole_coupling_size_MHz": 5.7, "highest_NQR_line_MHz": 1.71}, "Zr": {"Vzz_1e21_V_per_m2": 4.64, "asymmetry": 0.0, "isotope": "91Zr", "quadrupole_coupling_size_MHz": 19.7, "highest_NQR_line_MHz": 5.92}}}, "structure": {"cell": {"a": 3.215, "c": 10.407}, "sites": [["Mg", "2d", "1/3", "2/3", 0.1251], ["Zr", "2d", "1/3", "2/3", 0.6193]], "relaxed_in": "r²SCAN", "starting_structure": "a calculated one from the Alexandria database"}, "ground_state": {"method": "r²SCAN", "program": "dft", "energy_above_hull_meV_per_atom": 58, "magnetic_order": "none"}, "notes_on_the_results": {"notes": ["At Zr, a coarser mesh of k-points may change the gradient by up to a quarter, or by 0.04 × 10²¹ V/m² where it is small.", "The remaining notes are on the crystal's structure and ground state.", "The crystal lies 58 meV per atom above another structure of this formula, one from OQMD in space group P4/nmm."]}, "run_times": {"this_property": ["r²SCAN single point with electric field gradients, 2 runs (4 atoms): 7 s (5,000 k-points) and 20 s (13,200 k-points) on 16 vCPUs (Intel Xeon)."]}}